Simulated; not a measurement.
{"formula": "K2NpO4(O2)", "space_group": "C2/m", "property": "relaxed structure and formation energy", "method": {"name": "r²SCAN", "program": "dft", "known_error": "On compounds of Pa to Cm in our tests, with or without rVV10, it missed over 50 measured formation enthalpies by 0.07 to 0.08 eV per atom and 147 volumes by 2.2% on average."}, "notes": ["A learned potential took the relaxation's first steps, and DFT finished it. No distortion of lower symmetry was looked for, except any that an order of spins or orbitals brings, so the crystal may be unstable against one.", "The values with spin–orbit coupling rest on a further run, with no atom moved and the spins started along c. All the others leave it out. With Pa to Cm we haven't tested the coupling's effect on the formation energy against measurement, and it can differ much between functionals and between programs.", "The hull is built from a list of measured and predicted phases of these elements, in the same method. Most of those were relaxed by a learned potential and then loosely by DFT, which in a few left the potential's cell as it was.", "In our tests the cohesive energies of Th to Cm missed by up to 1 eV per atom.", "A label such as O1 counts that element's sites, in the structure's order.", "The formation energy is relative to bcc K, α-Np and O₂ molecules.", "Our list of phases has no other structure of this formula, so none was compared.", "Neptunium has no stable isotope, so this crystal is radioactive.", "Where the moments lie on non-metals, the gap in r²SCAN can be far narrower than a hybrid functional's.", "With spin–orbit coupling a gap in r²SCAN is usually too narrow, so it needn't be nearer the real one than the gap without.", "r²SCAN can choose the wrong magnetic order, or give one to a crystal that really has none."], "caution": "Some of these results are doubtful; see the notes after them.", "values": {"formation_energy_eV_per_atom": -2.011, "energy_above_hull_meV_per_atom": 113, "cohesive_energy_eV_per_atom": 4.58, "band_gap_eV": 0.89, "gap_is_direct": false, "least_direct_gap_eV": 0.95, "density_g_per_cm3": 4.01, "volume_Å3_per_atom": 18.92, "magnetic_order": "ferromagnetic", "kind_of_order_is_decided_in_this_method": false, "net_moment_μB_per_formula_unit": 1.0, "formation_energy_with_spin_orbit_eV_per_atom": -2.039, "band_gap_with_spin_orbit_eV": 0.78, "dimensions_of_bonding": 3, "is_polar": false, "nearest_neighbours_Å": {"O–O": 1.33, "Np–O": 1.87, "K–O": 2.71}, "neighbours": {"K": "6 O (2 at 2.71, 2 at 2.72 and 2 at 2.98 Å)", "Np": "6 O (4 at 1.87 and 2 at 2.44 Å) [NpO₆ octahedron, uneven bonds; 2 more O at 3.05 Å]", "O1": "1 O at 1.33 Å, 1 Np at 2.44 Å and 2 K at 2.98 Å", "O2": "1 Np at 1.87 Å and 2 K at 2.71 and 2.72 Å"}, "shortest_distances_of_other_pairs_Å": {"K–Np": 3.73, "K–K": 3.76}, "lowest_mixture_of_other_formulas": [{"formula": "K2NpO4", "space_group": "I4/mmm", "share_of_atoms": 0.778, "formation_energy_eV_per_atom": -2.722, "structure_is_from": "the Materials Project"}, {"formula": "O2", "space_group": "C2/m", "share_of_atoms": 0.222, "formation_energy_eV_per_atom": -0.028, "structure_is_from": "the Materials Project"}], "energy_above_that_mixture_meV_per_atom": 113}, "structure": {"cell": {"a": 7.421, "b": 11.231, "c": 5.363, "beta": 130.37}, "sites": [["K", "4g", 0, 0.3325, 0], ["Np", "2a", 0, 0, 0], ["O", "4i", 0.1038, 0, 0.5353], ["O", "8j", 0.2241, 0.1203, 0.1569]], "relaxed_in": "r²SCAN", "before_relaxation": {"source": "a calculated one from the Alexandria database", "space_group": "P-1", "cell": {"a": 5.458, "b": 5.795, "c": 6.822, "alpha": 111.46, "beta": 111.24, "gamma": 96.41}, "sites": [["K", "2i", 0.3355, 0.3261, 0.6615], ["Np", "1a", 0, 0, 0], ["O", "2i", 0.0521, 0.8948, 0.241], ["O", "2i", 0.1935, 0.3396, 0.238], ["O", "2i", 0.4224, 0.9007, 0.9998]]}}, "notes_on_the_results": {"notes": ["The lowest orders that were compared lie within 1 meV per magnetic atom of each other, so in this method the crystal would order only below about 10 K, if at all, unless other pairs of spins couple more strongly.", "The crystal's relaxation began in space group P-1 with 9 atoms in the primitive cell, and ended within 0.03 Å of the higher symmetry of space group C2/m.", "The magnetic order is undecided, since the lowest states are too close to rank with confidence.", "The gap depends on the order: in r²SCAN and on the same k-points, another state, with opposed spins and no net moment, has a gap that is 0.15 eV wider.", "The band gap is indirect, from the zone-boundary point k = (0, 0, 0.5) to the zone-boundary point k = (0.5, 0.5, 0). Both edges of the gap belong to the minority spin. The least direct gap within one spin lies at the zone-boundary point k = (0, 0, 0.5). Here k is in the reciprocal axes of the conventional cell."]}, "run_times": {"relaxation_and_ground_state": ["The learned potential PET-OMat, first guess at the structure, which DFT may not use (9 atoms): 8 s on 4 vCPUs (Intel Xeon).", "r²SCAN single point, 7 runs (9 atoms): from 25 s (96 k-points, light settings) to 62 s (96 k-points, spin-polarised, light settings) on 4 vCPUs (Intel Xeon), summing to 6.1 min.", "r²SCAN single point, 8 runs (spin-polarised): from 9 s (18 atoms, 48 k-points, light settings) to 38 s (9 atoms, 64 k-points) on 16 vCPUs, summing to 2.5 min.", "r²SCAN relaxation, 6 runs: from 49 s (9 atoms, 294 k-points, spin-polarised, 2 steps) to 1.8 min (9 atoms, 120 k-points, spin-polarised, 22 steps) on 16 vCPUs, summing to 7.2 min.", "r²SCAN single point with band energies, 3 runs (9 atoms, spin-polarised): from 19 s (288 k-points, bands at 396 k-points) to 43 s (288 k-points, bands at 37 k-points) on 16 vCPUs, summing to 81 s.", "r²SCAN+SOC single point with band energies, 2 runs (9 atoms, 96 k-points): 72 s (bands at 19 k-points) and 1.8 min (with a search for the band edges over many further k-points) on 16 vCPUs.", "Together these used 4.1 vCPU-hours."]}}